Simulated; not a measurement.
{"formula": "ScHf4C3N2", "space_group": "R-3m", "property": "orbital make-up of the electronic states", "method": {"name": "r²SCAN, with Löwdin's projections of the states", "program": "our DFT code", "known_error": "In our tests on 61 crystals, our DFT code and VASP agreed within 0.05 eV on a centre and 1 point on a share nine times in ten, but another choice of orbitals often changes a share by 10 to 60% of itself, and typically moves a centre by 0.1 eV, or by 0.3 for an early metal's d and 0.7 for a metal's p."}, "notes": ["Our DFT code projects the states on free atoms' orbitals, made orthogonal by Löwdin's method, and our own script averages over energy, so counts and shares are approximate.", "A shell's centre is the mean energy of the middle 80% of its filled states, over all its element's atoms, and its marks are the means around their 10% and 90% points. Its count includes its share of the bonds, so a formally empty shell has one too.", "What a shell has below the lowest energy that is counted, as in the 2s bands of N, O and F, is left out, so its count can be short.", "Energies are from the Fermi level, and states are counted down to −12 eV. A shell may have gaps between its marks, so its centre is a mean and needn't be a level. Weight in a distant band can pull a mark far out, and the centre too.", "Densities of states are of both spins, and are converged to about 5%, except beside narrow peaks and in dips. Those at the Fermi level are averaged over about 0.1 eV, so beside a steep edge they take in its tail.", "The rest of the states lies in shells that aren't named, such as most elements' outer s, or in no orbital, as between the atoms. Most metals' empty p shells aren't projected on, so their neighbours' counts and shares take in part of that weight.", "The d shell of Sc is wide enough to take in part of the neighbours' states, so its weight in the filled states and at the Fermi level can be too high.", "These states are calculated without spin–orbit coupling, which would split Hf 5d."], "values": {"filled_shells": {"Sc 3d": {"electrons_per_atom": 1.4, "centre_eV": -4.2, "lower_mark_eV": -6.0, "upper_mark_eV": -1.9}, "Hf 5d": {"electrons_per_atom": 2.6, "centre_eV": -4.13, "lower_mark_eV": -9.5, "upper_mark_eV": -1.9}, "C 2p": {"electrons_per_atom": 3.4, "centre_eV": -3.38, "lower_mark_eV": -5.4, "upper_mark_eV": -1.8}, "N 2p": {"electrons_per_atom": 4.2, "centre_eV": -4.48, "lower_mark_eV": -6.0, "upper_mark_eV": -2.8}}, "states_at_the_fermi_level_per_eV_per_atom": 0.14, "mean_states_per_eV_per_atom_in_ranges_from_the_fermi_level": {"−1.5 to 0 eV": 0.1, "−0.3 to 0 eV": 0.11, "0 to 0.3 eV": 0.16, "0 to 1.5 eV": 0.23}, "shares_at_the_fermi_level_percent": {"Hf 5d": 47, "C 2p": 26, "Sc 3d": 16, "N 2p": 7, "the rest": 4}, "states_at_the_fermi_level_per_eV_per_atom_of_its_element": {"Sc 3d": 0.22, "Hf 5d": 0.16, "C 2p": 0.12, "N 2p": 0.049}}, "structure": {"cell": {"a": 3.251, "c": 39.697}, "sites": [["Sc", "3a", 0, 0, 0], ["Hf", "6c", 0, 0, 0.2], ["Hf", "6c", 0, 0, 0.3999], ["C", "3b", 0, 0, 0.5], ["C", "6c", 0, 0, 0.0982], ["N", "6c", 0, 0, 0.3009]], "relaxed_in": "r²SCAN", "starting_structure": "a calculated one, made by putting other elements into a structure from the Materials Project or the Crystallography Open Database and relaxing it with the learned potential PET-OMat"}, "ground_state": {"method": "r²SCAN", "program": "our DFT code", "energy_above_hull_meV_per_atom": 4, "magnetic_order": "none"}, "notes_on_the_results": {"notes": ["Within 1.5 eV of the Fermi level the density of states, per eV and atom and averaged over about 0.1 eV, is highest (0.34) at the upper end of that range. Within 1.5 eV of the Fermi level it is lowest (0.079) at −0.40 eV."]}, "run_times": {"this_property": ["Our DFT code, r²SCAN single point with density of states (10 atoms, 13×13×13 k-mesh, 23×23×23 k-mesh for the density of states): 71 s on 16 vCPUs (AMD EPYC)."]}}